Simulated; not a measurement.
{"formula": "Ru2MnSi", "space_group": "Fm-3m", "property": "a structure, formation energy and energy above competing phases from up to four learned potentials", "method": {"name": "a look by learned potentials, starting from the crystal as relaxed in r²SCAN", "program": "UPET 0.3.1; MACE 0.3.16; ASE 3.30", "run_in": "the learned potential PET-OMATPES", "as_run": ["Learned potentials relaxed the crystal again, with its symmetry kept, so the structure and all values here come from their relaxations and not from DFT's. They give no moments and no gap. This is PET-OMATPES's structure."], "in_general": "Up to four learned potentials, and not DFT, relax the crystal, its elements and its likeliest competing phases: PET-MAD 1.6 and PET-OMATPES, which learned r²SCAN, and PET-OMat and MACE-MPA-0, which learned PBE. The first that suits it gives the values. None has dispersion or tells magnetic orders apart. For nine in ten dense, nonmagnetic crystals, volume was within 1% of r²SCAN's, and energy above competing phases within 25 meV per atom. ASE relaxes each structure, and our own scripts compare their energies. A gas is taken as a solid, with a fixed correction to r²SCAN's gas in the potentials that learned that functional.", "caveats": ["In our tests against r²SCAN, PET-OMATPES's formation energies were typically 0.05 eV too low for each Mn (with a scatter of 0.07)."]}, "notes": ["potential | learned from | space group | volume (Å³ per atom) | formation energy (eV per atom) | height above the lowest mixture (meV per atom)", "In our tests against r²SCAN, PET-OMATPES's formation energies were typically 0.05 eV too low for each Mn (with a scatter of 0.07).", "Fixed settings of the potentials' relaxations of a crystal and its competing phases, unless a run says otherwise: BFGS moves the atoms and the cell together, in steps of up to 0.15 Å, until the forces are under 0.003 eV/Å or ten energies in a row lie within 0.04 meV per atom. It stops after 300 steps, or fewer in a cell of over 20 atoms, and has then settled only if its energy moved by under 2 meV per atom in the last fifth of those steps."], "caution": "Some of these results are doubtful; see the notes after them.", "values": {"volume_in_a_learned_potential_at_its_own_relaxed_structure_in_Å³_per_atom": 12.74, "formation_energy_in_a_learned_potential_at_its_own_relaxed_structures_in_eV_per_atom": -0.585, "energy_above_competing_phases_in_a_learned_potential_at_its_own_relaxed_structures_in_meV_per_atom": -97}, "structure": {"cell": {"a": 5.883}, "sites": [["Ru", "8c", 0.25, 0.25, 0.25], ["Mn", "4a", 0, 0, 0], ["Si", "4b", 0.5, 0.5, 0.5]], "relaxed_in": "r²SCAN", "starting_structure": "a calculated one from the Materials Cloud three-dimensional crystals database, as copied in the data set Massive Atomic Diversity"}, "notes_on_the_results": {"notes": ["Learned potentials relaxed the crystal again, with its symmetry kept, so the structure and all values here come from their relaxations and not from DFT's. They give no moments and no gap. This is PET-OMATPES's structure.", "Relaxed Ru₂MnSi: space group Fm-3m, 4 atoms in the primitive cell, 12.74 Å³ per atom, 9.29 g/cm³", "{\"group\": \"Fm-3m\", \"cell\": {\"a\": 5.885}, \"sites\": [[\"Ru\", \"8c\", 0.25, 0.25, 0.25], [\"Mn\", \"4a\", 0, 0, 0], [\"Si\", \"4b\", 0.5, 0.5, 0.5]]}", "Neighbours: Ru has 4 Mn at 2.55 Å, 4 Si at 2.55 Å and 6 Ru at 2.94 Å. Mn has 8 Ru at 2.55 Å and 6 Si at 2.94 Å. Si has 8 Ru at 2.55 Å and 6 Mn at 2.94 Å.", "PET-OMATPES | r²SCAN | Fm-3m | 12.74 | −0.585 | −97", "PET-OMat | PBE | Fm-3m | 12.87 | −0.444 | −87", "MACE-MPA-0 | PBE | Fm-3m | 13.02 | −0.457 | −60", "Each potential's energies are on its own scale. It relaxed the elements too, and the listed phases that were likeliest to compete: 3 compounds of other formulas. In PET-OMATPES the energy above these competing phases is −97 meV per atom, which is the height above the mixture.", "PET-MAD is left out, since it learned from calculations without spin. Given the above, the following numbers count as no result, and can be far off. PET-MAD gave a volume of 12.27 Å³ per atom, a formation energy of −0.236 eV per atom and a height of 46 meV per atom above the lowest mixture.", "In PET-OMATPES, the lowest mixture is 67% MnRu₄Si₃ (from our own calculations, space group Im-3m) and 33% MnRu (structure by analogy, space group Pm-3m), by atoms. In PET-OMat, MACE-MPA-0 and PET-MAD, it is 67% MnRu₄Si₃ (from our own calculations, space group Im-3m), 17% elemental Mn (space group I-43m) and 17% elemental Ru (space group P6_3/mmc), by atoms.", "Relaxing the crystal took 2 steps in PET-OMATPES (from PET-OMat's result), 2 steps in PET-OMat and 2 steps in MACE-MPA-0."]}, "run_times": {"this_calculation": ["The learned potentials MACE-MPA-0, PET-MAD, PET-OMat and PET-OMATPES, relaxation in each, 9 runs: from 15 s to 28 s (both of those: 4 atoms) on 4 vCPUs, summing to 3.2 min."]}}